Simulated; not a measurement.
{"series": "A film of wurtzite Al₀.₆₇Sc₀.₃₃N (0001), at the polar bulk's lattice, between Mo(110) electrodes", "what_changes": "the film's thickness", "about": "These values are gathered from the members' own records, and the series may have further members that aren't given here. A pair of members is compared in the methods that have both. The methods disagree on it if two put it in opposite orders, each by more than any stated margin, and it's otherwise too close to tell if one is within that margin. Signs are counted likewise. A percentage is null where the mean size is within the margin. Agreement between methods doesn't show that they're right.", "quantities": [{"quantity": "the electron barrier at the top electrode, with the polarisation pointing towards it, with HSE06's band edges, in eV", "methods_and_checks": ["Each is a shorted, periodic stack at 0 K, relaxed in r²SCAN+rVV10 in VASP from one domain, with interfaces that the learned potential PET-MAD proposed. The other methods are single points on that structure. The electrodes are strained onto the film, by amounts and in cells that can differ between members. An alloy is one ordered arrangement. A stack with an electrode of pure Fe, Co or Ni has collinear spin, and any other has no spin, even if it's magnetic. A barrier is the distance from the Fermi level to the film's band edge, extrapolated to its outermost cations along the straight line of the electrostatic potential at its middle's atoms, whose slope is the field. In a polar (001) fluorite that line is fitted with a tail from each face, which falls to 31% a plane, so its field is the one that the middle would have without the faces' distortions. The values with HSE06's edges are r²SCAN+rVV10's, moved by HSE06's shift of the edge in the film's bulk, so for one bulk their changes are r²SCAN+rVV10's own. These ideal interfaces miss our marks against measured ones, which are rough, oxidised and full of defects. Our 52 barriers with HSE06's edges are a mean of 0.6 eV (28%) off, counting three that we couldn't calculate as wholly wrong, and their changes between electrodes 0.47 eV (94%), with 71% of signs right. In GaN the Fermi level always came out too near the valence band, by up to 1.2 eV. In our own tests, HSE06 in the whole stack differed from its edges alone by a mean of 0.15 eV, and by up to 0.7 (25%). An electrode twice as thick moved two stacks' barriers by up to 0.07 eV (3%), and Quantum ESPRESSO matched VASP's PBEsol barriers to a mean of 0.01 eV (under 1%). Faces of nearly the same energy can have very different barriers, and the search can miss a lower one. Between HfO₂, Hf₀.₅Zr₀.₅O₂ and ZrO₂ on one electrode, beyond the usual shift between those films, 30% of the barriers differed by over 0.25 eV (14% of their mean), and the worst by 2.5 eV, which can reverse the change on switching. So such a difference may come from the face that was found, and not from the film or electrode."], "members": [{"member": "6 cation planes", "note": "It has doubts on its thinness.", "HSE06's edges on r²SCAN+rVV10's line-up": 1.76}, {"member": "8 cation planes", "HSE06's edges on r²SCAN+rVV10's line-up": 1.77}, {"member": "10 cation planes", "HSE06's edges on r²SCAN+rVV10's line-up": 1.77}]}, {"quantity": "the electron barrier at the top electrode, with the polarisation pointing towards it, in eV", "methods_and_checks": ["Each is a shorted, periodic stack at 0 K, relaxed in r²SCAN+rVV10 in VASP from one domain, with interfaces that the learned potential PET-MAD proposed. The other methods are single points on that structure. The electrodes are strained onto the film, by amounts and in cells that can differ between members. An alloy is one ordered arrangement. A stack with an electrode of pure Fe, Co or Ni has collinear spin, and any other has no spin, even if it's magnetic. A barrier is the distance from the Fermi level to the film's band edge, extrapolated to its outermost cations along the straight line of the electrostatic potential at its middle's atoms, whose slope is the field. In a polar (001) fluorite that line is fitted with a tail from each face, which falls to 31% a plane, so its field is the one that the middle would have without the faces' distortions. These ideal interfaces miss our marks against measured ones, which are rough, oxidised and full of defects. Our 52 barriers with HSE06's edges are a mean of 0.6 eV (28%) off, counting three that we couldn't calculate as wholly wrong, and their changes between electrodes 0.47 eV (94%), with 71% of signs right. In GaN the Fermi level always came out too near the valence band, by up to 1.2 eV. In our own tests, HSE06 in the whole stack differed from its edges alone by a mean of 0.15 eV, and by up to 0.7 (25%). An electrode twice as thick moved two stacks' barriers by up to 0.07 eV (3%), and Quantum ESPRESSO matched VASP's PBEsol barriers to a mean of 0.01 eV (under 1%). Faces of nearly the same energy can have very different barriers, and the search can miss a lower one. Between HfO₂, Hf₀.₅Zr₀.₅O₂ and ZrO₂ on one electrode, beyond the usual shift between those films, 30% of the barriers differed by over 0.25 eV (14% of their mean), and the worst by 2.5 eV, which can reverse the change on switching. So such a difference may come from the face that was found, and not from the film or electrode."], "members": [{"member": "6 cation planes", "note": "It has doubts on its thinness.", "r²SCAN+rVV10": 1.42, "PBEsol": 1.15, "LDA": 1.1, "RPBE": 1.26, "TASK": 1.78}, {"member": "8 cation planes", "r²SCAN+rVV10": 1.43, "PBEsol": 1.17, "LDA": 1.11, "RPBE": 1.27, "TASK": 1.78}, {"member": "10 cation planes", "r²SCAN+rVV10": 1.43, "PBEsol": 1.17, "LDA": 1.12, "RPBE": 1.27, "TASK": 1.79}], "agreement": {"margin": 0.05, "all methods": {"on_each_member's_sign": {"agree": 3, "disagree": 0}, "on_each_pair's_order": {"agree": 0, "disagree": 0, "too_close_to_tell": 3}}, "PBEsol against r²SCAN+rVV10": {"on_each_member's_sign": {"agree": 3, "disagree": 0}, "on_each_pair's_order": {"agree": 0, "disagree": 0, "too_close_to_tell": 3}, "mean_difference": -0.263, "mean_absolute_difference_as_percent_of_the_mean_size": 18.5, "mean_absolute_difference_in_changes_between_members_as_percent_of_their_mean_size": null}, "LDA against r²SCAN+rVV10": {"on_each_member's_sign": {"agree": 3, "disagree": 0}, "on_each_pair's_order": {"agree": 0, "disagree": 0, "too_close_to_tell": 3}, "mean_difference": -0.317, "mean_absolute_difference_as_percent_of_the_mean_size": 22.2, "mean_absolute_difference_in_changes_between_members_as_percent_of_their_mean_size": null}, "RPBE against r²SCAN+rVV10": {"on_each_member's_sign": {"agree": 3, "disagree": 0}, "on_each_pair's_order": {"agree": 0, "disagree": 0, "too_close_to_tell": 3}, "mean_difference": -0.16, "mean_absolute_difference_as_percent_of_the_mean_size": 11.2, "mean_absolute_difference_in_changes_between_members_as_percent_of_their_mean_size": null}, "TASK against r²SCAN+rVV10": {"on_each_member's_sign": {"agree": 3, "disagree": 0}, "on_each_pair's_order": {"agree": 0, "disagree": 0, "too_close_to_tell": 3}, "mean_difference": 0.357, "mean_absolute_difference_as_percent_of_the_mean_size": 25.0, "mean_absolute_difference_in_changes_between_members_as_percent_of_their_mean_size": null}}}, {"quantity": "the electron barrier at the top electrode, with the polarisation pointing away from it, with HSE06's band edges, in eV", "methods_and_checks": ["Each is a shorted, periodic stack at 0 K, relaxed in r²SCAN+rVV10 in VASP from one domain, with interfaces that the learned potential PET-MAD proposed. The other methods are single points on that structure. The electrodes are strained onto the film, by amounts and in cells that can differ between members. An alloy is one ordered arrangement. A stack with an electrode of pure Fe, Co or Ni has collinear spin, and any other has no spin, even if it's magnetic. A barrier is the distance from the Fermi level to the film's band edge, extrapolated to its outermost cations along the straight line of the electrostatic potential at its middle's atoms, whose slope is the field. In a polar (001) fluorite that line is fitted with a tail from each face, which falls to 31% a plane, so its field is the one that the middle would have without the faces' distortions. The values with HSE06's edges are r²SCAN+rVV10's, moved by HSE06's shift of the edge in the film's bulk, so for one bulk their changes are r²SCAN+rVV10's own. These ideal interfaces miss our marks against measured ones, which are rough, oxidised and full of defects. Our 52 barriers with HSE06's edges are a mean of 0.6 eV (28%) off, counting three that we couldn't calculate as wholly wrong, and their changes between electrodes 0.47 eV (94%), with 71% of signs right. In GaN the Fermi level always came out too near the valence band, by up to 1.2 eV. In our own tests, HSE06 in the whole stack differed from its edges alone by a mean of 0.15 eV, and by up to 0.7 (25%). An electrode twice as thick moved two stacks' barriers by up to 0.07 eV (3%), and Quantum ESPRESSO matched VASP's PBEsol barriers to a mean of 0.01 eV (under 1%). Faces of nearly the same energy can have very different barriers, and the search can miss a lower one. Between HfO₂, Hf₀.₅Zr₀.₅O₂ and ZrO₂ on one electrode, beyond the usual shift between those films, 30% of the barriers differed by over 0.25 eV (14% of their mean), and the worst by 2.5 eV, which can reverse the change on switching. So such a difference may come from the face that was found, and not from the film or electrode."], "members": [{"member": "6 cation planes", "note": "It has doubts on its thinness.", "HSE06's edges on r²SCAN+rVV10's line-up": 1.25}, {"member": "8 cation planes", "HSE06's edges on r²SCAN+rVV10's line-up": 1.4}, {"member": "10 cation planes", "HSE06's edges on r²SCAN+rVV10's line-up": 1.36}]}, {"quantity": "the electron barrier at the top electrode, with the polarisation pointing away from it, in eV", "methods_and_checks": ["Each is a shorted, periodic stack at 0 K, relaxed in r²SCAN+rVV10 in VASP from one domain, with interfaces that the learned potential PET-MAD proposed. The other methods are single points on that structure. The electrodes are strained onto the film, by amounts and in cells that can differ between members. An alloy is one ordered arrangement. A stack with an electrode of pure Fe, Co or Ni has collinear spin, and any other has no spin, even if it's magnetic. A barrier is the distance from the Fermi level to the film's band edge, extrapolated to its outermost cations along the straight line of the electrostatic potential at its middle's atoms, whose slope is the field. In a polar (001) fluorite that line is fitted with a tail from each face, which falls to 31% a plane, so its field is the one that the middle would have without the faces' distortions. These ideal interfaces miss our marks against measured ones, which are rough, oxidised and full of defects. Our 52 barriers with HSE06's edges are a mean of 0.6 eV (28%) off, counting three that we couldn't calculate as wholly wrong, and their changes between electrodes 0.47 eV (94%), with 71% of signs right. In GaN the Fermi level always came out too near the valence band, by up to 1.2 eV. In our own tests, HSE06 in the whole stack differed from its edges alone by a mean of 0.15 eV, and by up to 0.7 (25%). An electrode twice as thick moved two stacks' barriers by up to 0.07 eV (3%), and Quantum ESPRESSO matched VASP's PBEsol barriers to a mean of 0.01 eV (under 1%). Faces of nearly the same energy can have very different barriers, and the search can miss a lower one. Between HfO₂, Hf₀.₅Zr₀.₅O₂ and ZrO₂ on one electrode, beyond the usual shift between those films, 30% of the barriers differed by over 0.25 eV (14% of their mean), and the worst by 2.5 eV, which can reverse the change on switching. So such a difference may come from the face that was found, and not from the film or electrode."], "members": [{"member": "6 cation planes", "note": "It has doubts on its thinness.", "r²SCAN+rVV10": 0.91, "PBEsol": 0.68, "LDA": 0.65, "RPBE": 0.78, "TASK": 1.24}, {"member": "8 cation planes", "r²SCAN+rVV10": 1.06, "PBEsol": 0.82, "LDA": 0.79, "RPBE": 0.92, "TASK": 1.39}, {"member": "10 cation planes", "r²SCAN+rVV10": 1.02, "PBEsol": 0.8, "LDA": 0.76, "RPBE": 0.89, "TASK": 1.35}], "agreement": {"margin": 0.05, "all methods": {"on_each_member's_sign": {"agree": 3, "disagree": 0}, "on_each_pair's_order": {"agree": 2, "disagree": 0, "too_close_to_tell": 1}}, "PBEsol against r²SCAN+rVV10": {"on_each_member's_sign": {"agree": 3, "disagree": 0}, "on_each_pair's_order": {"agree": 2, "disagree": 0, "too_close_to_tell": 1}, "mean_difference": -0.23, "mean_absolute_difference_as_percent_of_the_mean_size": 23.1, "mean_absolute_difference_in_changes_between_members_as_percent_of_their_mean_size": 13.3}, "LDA against r²SCAN+rVV10": {"on_each_member's_sign": {"agree": 3, "disagree": 0}, "on_each_pair's_order": {"agree": 2, "disagree": 0, "too_close_to_tell": 1}, "mean_difference": -0.263, "mean_absolute_difference_as_percent_of_the_mean_size": 26.4, "mean_absolute_difference_in_changes_between_members_as_percent_of_their_mean_size": 6.7}, "RPBE against r²SCAN+rVV10": {"on_each_member's_sign": {"agree": 3, "disagree": 0}, "on_each_pair's_order": {"agree": 2, "disagree": 0, "too_close_to_tell": 1}, "mean_difference": -0.133, "mean_absolute_difference_as_percent_of_the_mean_size": 13.4, "mean_absolute_difference_in_changes_between_members_as_percent_of_their_mean_size": 6.7}, "TASK against r²SCAN+rVV10": {"on_each_member's_sign": {"agree": 3, "disagree": 0}, "on_each_pair's_order": {"agree": 2, "disagree": 0, "too_close_to_tell": 1}, "mean_difference": 0.33, "mean_absolute_difference_as_percent_of_the_mean_size": 33.1, "mean_absolute_difference_in_changes_between_members_as_percent_of_their_mean_size": 0.0}}}, {"quantity": "the upward polarisation in the film's middle, as a share of the bulk's at the same strain, after relaxing from the upward state", "methods_and_checks": ["Each is a shorted, periodic stack at 0 K, relaxed in r²SCAN+rVV10 in VASP from one domain, with interfaces that the learned potential PET-MAD proposed. The other methods are single points on that structure. The electrodes are strained onto the film, by amounts and in cells that can differ between members. An alloy is one ordered arrangement. A stack with an electrode of pure Fe, Co or Ni has collinear spin, and any other has no spin, even if it's magnetic. The barriers' changes on switching also miss our mark. Eight are a mean of 0.7 eV (130%) from measured ones, which is worse than guessing no change. SrRuO₃'s screening length on BaTiO₃ is 2.1 and 3.4 times two measured ones. An electrode twice as thick moved two stacks' changes by 0.05 eV (14 and 10%). Faces of nearly the same energy can have very different barriers, and the search can miss a lower one. Between HfO₂, Hf₀.₅Zr₀.₅O₂ and ZrO₂ on one electrode, beyond the usual shift between those films, 30% of the barriers differed by over 0.25 eV (14% of their mean), and the worst by 2.5 eV, which can reverse the change on switching. So such a difference may come from the face that was found, and not from the film or electrode."], "members": [{"member": "6 cation planes", "note": "It has doubts on its thinness.", "r²SCAN+rVV10": 1.03}, {"member": "8 cation planes", "r²SCAN+rVV10": 1.03}, {"member": "10 cation planes", "r²SCAN+rVV10": 1.02}]}, {"quantity": "the top electrode's electron barrier with the polarisation pointing away from it, less that with it pointing towards it, in eV", "methods_and_checks": ["Each is a shorted, periodic stack at 0 K, relaxed in r²SCAN+rVV10 in VASP from one domain, with interfaces that the learned potential PET-MAD proposed. The other methods are single points on that structure. The electrodes are strained onto the film, by amounts and in cells that can differ between members. An alloy is one ordered arrangement. A stack with an electrode of pure Fe, Co or Ni has collinear spin, and any other has no spin, even if it's magnetic. A barrier is the distance from the Fermi level to the film's band edge, extrapolated to its outermost cations along the straight line of the electrostatic potential at its middle's atoms, whose slope is the field. In a polar (001) fluorite that line is fitted with a tail from each face, which falls to 31% a plane, so its field is the one that the middle would have without the faces' distortions. A cubic electrode on a perovskite starts from one registry in both polarities, and otherwise each polarity has its own lowest interfaces. A change in their bonding can outweigh the imperfect screening, and reverse the sign. The barriers' changes on switching also miss our mark. Eight are a mean of 0.7 eV (130%) from measured ones, which is worse than guessing no change. SrRuO₃'s screening length on BaTiO₃ is 2.1 and 3.4 times two measured ones. An electrode twice as thick moved two stacks' changes by 0.05 eV (14 and 10%). Faces of nearly the same energy can have very different barriers, and the search can miss a lower one. Between HfO₂, Hf₀.₅Zr₀.₅O₂ and ZrO₂ on one electrode, beyond the usual shift between those films, 30% of the barriers differed by over 0.25 eV (14% of their mean), and the worst by 2.5 eV, which can reverse the change on switching. So such a difference may come from the face that was found, and not from the film or electrode."]}, {"quantity": "the top electrode's effective screening length, in Å", "methods_and_checks": ["Each is a shorted, periodic stack at 0 K, relaxed in r²SCAN+rVV10 in VASP from one domain, with interfaces that the learned potential PET-MAD proposed. The other methods are single points on that structure. The electrodes are strained onto the film, by amounts and in cells that can differ between members. An alloy is one ordered arrangement. A stack with an electrode of pure Fe, Co or Ni has collinear spin, and any other has no spin, even if it's magnetic. A barrier is the distance from the Fermi level to the film's band edge, extrapolated to its outermost cations along the straight line of the electrostatic potential at its middle's atoms, whose slope is the field. In a polar (001) fluorite that line is fitted with a tail from each face, which falls to 31% a plane, so its field is the one that the middle would have without the faces' distortions. The effective screening length is ε₀ times the barrier's change on switching, over the displacement field's. A cubic electrode on a perovskite starts from one registry in both polarities, and otherwise each polarity has its own lowest interfaces. A change in their bonding can outweigh the imperfect screening, and reverse the sign. The barriers' changes on switching also miss our mark. Eight are a mean of 0.7 eV (130%) from measured ones, which is worse than guessing no change. SrRuO₃'s screening length on BaTiO₃ is 2.1 and 3.4 times two measured ones. An electrode twice as thick moved two stacks' changes by 0.05 eV (14 and 10%). Faces of nearly the same energy can have very different barriers, and the search can miss a lower one. Between HfO₂, Hf₀.₅Zr₀.₅O₂ and ZrO₂ on one electrode, beyond the usual shift between those films, 30% of the barriers differed by over 0.25 eV (14% of their mean), and the worst by 2.5 eV, which can reverse the change on switching. So such a difference may come from the face that was found, and not from the film or electrode."]}, {"quantity": "the field along the polarisation, in MV/cm", "methods_and_checks": ["Each is a shorted, periodic stack at 0 K, relaxed in r²SCAN+rVV10 in VASP from one domain, with interfaces that the learned potential PET-MAD proposed. The other methods are single points on that structure. The electrodes are strained onto the film, by amounts and in cells that can differ between members. An alloy is one ordered arrangement. A stack with an electrode of pure Fe, Co or Ni has collinear spin, and any other has no spin, even if it's magnetic. A barrier is the distance from the Fermi level to the film's band edge, extrapolated to its outermost cations along the straight line of the electrostatic potential at its middle's atoms, whose slope is the field. In a polar (001) fluorite that line is fitted with a tail from each face, which falls to 31% a plane, so its field is the one that the middle would have without the faces' distortions. A cubic electrode on a perovskite starts from one registry in both polarities, and otherwise each polarity has its own lowest interfaces. A change in their bonding can outweigh the imperfect screening, and reverse the sign. The barriers' changes on switching also miss our mark. Eight are a mean of 0.7 eV (130%) from measured ones, which is worse than guessing no change. SrRuO₃'s screening length on BaTiO₃ is 2.1 and 3.4 times two measured ones. An electrode twice as thick moved two stacks' changes by 0.05 eV (14 and 10%). Faces of nearly the same energy can have very different barriers, and the search can miss a lower one. Between HfO₂, Hf₀.₅Zr₀.₅O₂ and ZrO₂ on one electrode, beyond the usual shift between those films, 30% of the barriers differed by over 0.25 eV (14% of their mean), and the worst by 2.5 eV, which can reverse the change on switching. So such a difference may come from the face that was found, and not from the film or electrode."]}]}